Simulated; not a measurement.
{"formula": "Hf2PdZn3", "space_group": "P6/mmm", "property": "Bader charges", "method": {"name": "r²SCAN, with Bader's analysis of the density", "program": "our DFT code", "known_error": "In our tests on over 100 crystals, our DFT code's and VASP's mean charges of an element differed by 0.01 e in the median, and by about 0.3 e at most, in perchlorates, where our DFT code's match a calculation with all the electrons."}, "notes": ["Sites are numbered by element in the order of the structure's list, and are given only where an element's atoms differ by 0.05 e or more.", "A Bader charge is not an oxidation state: in a salt it's usually smaller, and in an alloy it also counts how the atoms share the space.", "Our own script averages the atoms' charges, and gives any maximum of the density on a bond between two like atoms of a non-metal or metalloid to those atoms.", "Electrons between the atoms, as in an electride, count as an atom's unless the density has a maximum there.", "The values leave out spin–orbit coupling."], "values": {"mean_charges_e": {"Hf": 1.45, "Pd": -1.24, "Zn": -0.55}, "charges_of_unlike_sites_e": {"Hf1": 1.3, "Hf2": 1.5}, "mean_basin_volumes_Å3": {"Hf": 15.0, "Pd": 20.6, "Zn": 16.4}}, "structure": {"cell": {"a": 8.662, "c": 3.069}, "sites": [["Hf", "1a", 0, 0, 0], ["Hf", "3f", 0.5, 0, 0], ["Pd", "2d", "1/3", "2/3", 0.5], ["Zn", "6m", 0.164, 0.328, 0.5]], "relaxed_in": "r²SCAN", "starting_structure": "a calculated one from the Alexandria database"}, "ground_state": {"method": "r²SCAN", "program": "our DFT code", "energy_above_hull_meV_per_atom": 51, "magnetic_order": "none"}, "run_times": {"this_property": ["Our DFT code, r²SCAN single point with Bader charges (12 atoms, 576 k-points): 50 s on 4 vCPUs (Intel Xeon)."]}}